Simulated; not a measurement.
{"formula": "SrNbO3", "space_group": "Pm-3m", "property": "Bader charges", "method": {"name": "r²SCAN, with Bader's analysis of the density", "program": "our DFT code", "known_error": "In our tests on over 100 crystals, our DFT code's and VASP's mean charges of an element differed by 0.01 e in the median, and by about 0.3 e at most, in perchlorates, where our DFT code's match a calculation with all the electrons."}, "notes": ["A Bader charge is not an oxidation state: in a salt it's usually smaller, and in an alloy it also counts how the atoms share the space.", "Our own script averages the atoms' charges, and gives any maximum of the density on a bond between two like atoms of a non-metal or metalloid to those atoms.", "Electrons between the atoms, as in an electride, count as an atom's unless the density has a maximum there.", "The remaining notes are on the crystal's structure and ground state.", "A measured crystal that otherwise matches it is reported with a distortion to a lower symmetry, which the calculated one lacks."], "values": {"mean_charges_e": {"Sr": 1.63, "Nb": 2.48, "O": -1.37}, "mean_basin_volumes_Å3": {"Sr": 16.6, "Nb": 9.7, "O": 13.2}}, "structure": {"cell": {"a": 4.038}, "sites": [["Sr", "1a", 0, 0, 0], ["Nb", "1b", 0.5, 0.5, 0.5], ["O", "3c", 0, 0.5, 0.5]], "relaxed_in": "r²SCAN", "starting_structure": "a calculated one from the Materials Project"}, "ground_state": {"method": "r²SCAN", "program": "our DFT code", "energy_above_hull_meV_per_atom": 4, "magnetic_order": "none"}, "run_times": {"this_property": ["Our DFT code, r²SCAN single point with Bader charges (5 atoms, 1,372 k-points): 7 s on 4 vCPUs (Intel Xeon)."]}}